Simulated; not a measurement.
{"formula": "Fr2NpI6", "space_group": "Fm-3m", "property": "electric field gradients and quadrupole couplings", "method": {"name": "r²SCAN+U (U = 1 eV on Np)", "program": "dft", "known_error": "In our tests on 74 crystals, none a known magnet or with a U, 83 quadrupole couplings lay typically 10% from the measured ones, but small ones can be far off, and in four salts with nearly degenerate d orbitals Fe's Mössbauer splittings were mostly 1.6 to 3 times too large."}, "notes": ["The gradients are for atoms at rest. Vzz is the tensor's principal value of largest size. A coupling is the size of eQVzz/h, for the isotope's tabulated quadrupole moment Q (Stone, IAEA, INDC(NDS)-0833, 2021).", "Spin–orbit coupling is left out, which can move the gradients at and beside Np and I. In our tests it moved some heavy elements' by next to nothing, and Bi's in Bi₂Se₃ by over half.", "We haven't compared a gradient at Fr with measurement, so the known error doesn't cover it.", "The gradients are those of the magnetic state, whose order, uneven filling of the orbitals or slight distortion can give a site a gradient or an asymmetry that the structure's symmetry forbids. Where it makes a site's atoms differ, the largest is given. An NQR line leaves out the hyperfine field of that order, which would split it.", "The remaining notes are on the crystal's structure and ground state.", "Nearly all the compounds of Fr from which the hull is built are copies of like elements' compounds, so a missing competing phase is likelier than usual.", "The ground state's moments on neptunium are the spins alone, without the orbital moments that spin–orbit coupling brings. The real moments on neptunium, and their order, may be quite different, or they may vanish.", "With spin–orbit coupling a gap in r²SCAN+U is usually too narrow, so it needn't be nearer the real one than the gap without.", "r²SCAN+U can choose the wrong magnetic order, or give one to a crystal that really has none."], "caution": "The crystal's structure or ground state is in some doubt; see the notes after the results.", "structure": {"cell": {"a": 12.104}, "sites": [["Fr", "8c", 0.25, 0.25, 0.25], ["Np", "4a", 0, 0, 0], ["I", "24e", 0.2482, 0, 0]], "relaxed_in": "r²SCAN+U (U = 1 eV on Np)", "starting_structure": "a guess, made by putting other elements into another crystal's structure, with its cell estimated from like compounds, by learned potentials and a fit to DFT's volumes"}, "values": {"sites": {"Fr": {"Vzz_1e21_V_per_m2": -0.005, "asymmetry": 0.0}, "Np": {"Vzz_1e21_V_per_m2": null}, "I": {"Vzz_1e21_V_per_m2": 13.5, "asymmetry": 0.0, "Vzz_axis": "along ⟨100⟩ (towards a neighbouring Np)", "isotope": "127I", "quadrupole_coupling_size_MHz": 224, "highest_NQR_line_MHz": 67.2}}}, "ground_state": {"method": "r²SCAN+U", "program": "dft", "energy_above_hull_meV_per_atom": 0, "magnetic_order": "antiferromagnetic"}, "notes_on_the_results": {"notes": ["In 10²¹ V/m², Vzz comes out as +0.08 (asymmetry 0.00) at Np. That isn't given as a value, since the f shell may be partly filled, and this calculation can't be relied on for which of its orbitals are filled.", "Among the atoms of I, Vzz lies along 3 different directions.", "By Löwdin's projections, I's p orbital along the axis of Vzz holds 1.68 electrons, and the two across it 1.85 each on average. These counts move charge from anions to cations, so they compare only between sites with like neighbours, and to about 0.03 electron. In our tests an imbalance of under 0.2 electron followed the gradient poorly.", "The remaining notes are on the crystal's structure and ground state.", "The electrons with a U may settle in several states, and this is the lowest that a search found in this cell.", "The ground state's band edges weren't searched for again with spin–orbit coupling, so its gap with that may be too wide."]}, "run_times": {"this_property": ["r²SCAN+U single point with electric field gradients (18 atoms, 54 k-points, spin-polarised): 74 s on 16 vCPUs (Intel Xeon).", "r²SCAN+U single point (18 atoms, 54 k-points, spin-polarised): 84 s on 16 vCPUs (Intel Xeon).", "Together these used 42 vCPU-minutes."]}}